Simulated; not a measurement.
{"formula": "BaSiO3", "space_group": "C2/c", "property": "orbital make-up of the electronic states", "method": {"name": "r²SCAN, with Löwdin's projections of the states", "program": "our DFT code", "known_error": "In our tests on 61 crystals, our DFT code and VASP agreed within 0.05 eV on a centre and 1 point on a share nine times in ten, but another choice of orbitals often changes a share by 10 to 60% of itself, and typically moves a centre by 0.1 eV, or by 0.3 for an early metal's d and 0.7 for a metal's p."}, "notes": ["Our DFT code projects the states on free atoms' orbitals, made orthogonal by Löwdin's method, and our own script averages over energy, so counts and shares are approximate.", "A shell's centre is the mean energy of the middle 80% of its filled states, over all its element's atoms, and its marks are the means around their 10% and 90% points. Its count includes its share of the bonds, so a formally empty shell has one too.", "What a shell has below the lowest energy that is counted, as in the 2s bands of N, O and F, is left out, so its count can be short.", "Energies are from the valence-band top, and states are counted down to −12 eV, or −17 for Ba 5p. A shell may have gaps between its marks, so its centre is a mean and needn't be a level. Weight in a distant band can pull a mark far out, and the centre too.", "The shares of the highest filled and the lowest empty state are means over any states that are degenerate with them. Those within 0.3 eV can differ, since a flatter band nearby can outweigh that state.", "The empty d shell of Ba is projected on for the shares, and not for the counts.", "The d shell of Ba is wide enough to take in part of the neighbours' states, so its weight in the filled states can be too high.", "These states are calculated without spin–orbit coupling, which would split Ba 5p.", "The remaining notes are on the crystal's structure and ground state.", "The gap in r²SCAN is typically 20 to 30% too narrow, by our tests."], "caution": "Some of these results are doubtful; see the notes after them.", "structure": {"cell": {"a": 7.499, "b": 13.004, "c": 21.064, "beta": 90.51}, "sites": [["Ba", "4a", 0, 0, 0], ["Ba", "4e", 0, 0.0074, 0.25], ["Ba", "4e", 0, 0.3308, 0.25], ["Ba", "4e", 0, 0.6567, 0.25], ["Ba", "8f", 0.0136, 0.3371, 0.5004], ["Si", "8f", 0.0734, 0.1682, 0.6267], ["Si", "8f", 0.2139, 0.2122, 0.1233], ["Si", "8f", 0.2143, 0.4511, 0.125], ["O", "8f", 0.0646, 0.0666, 0.874], ["O", "8f", 0.0646, 0.2697, 0.8749], ["O", "8f", 0.1304, 0.3319, 0.124], ["O", "8f", 0.1618, 0.1607, 0.1896], ["O", "8f", 0.1631, 0.1619, 0.0565], ["O", "8f", 0.1621, 0.4981, 0.6912], ["O", "8f", 0.1639, 0.4967, 0.5586], ["O", "8f", 0.1761, 0.1673, 0.5605], ["O", "8f", 0.175, 0.1689, 0.6936]], "relaxed_in": "r²SCAN", "starting_structure": "a calculated one from the Alexandria database"}, "values": {"filled_shells": {"Ba 5p": {"electrons_per_atom": 5.9, "centre_eV": -9.91, "lower_mark_eV": -10.1, "upper_mark_eV": -8.7}, "Si 3p": {"electrons_per_atom": 0.9, "centre_eV": -3.79, "lower_mark_eV": -7.1, "upper_mark_eV": -1.1}, "O 2p": {"electrons_per_atom": 5.3, "centre_eV": -2.01, "lower_mark_eV": -5.7, "upper_mark_eV": -0.4}}, "shares_within_0.3_eV_of_the_valence_band_top_percent": {"O 2p": 95, "Ba 5d": 2, "the rest": 3}, "shares_within_0.3_eV_of_the_conduction_band_bottom_percent": {"O 2p": 3, "Ba 5d": 3, "Si 3p": 1, "the rest": 93}, "shares_of_the_highest_filled_state_percent": {"O 2p": 96, "Ba 5d": 1, "the rest": 3}, "shares_of_the_lowest_empty_state_percent": {"Ba 5d": 2, "O 2p": 1, "Si 3p": 1, "the rest": 96}}, "ground_state": {"method": "r²SCAN", "program": "our DFT code", "energy_above_hull_meV_per_atom": 0, "magnetic_order": "none"}, "notes_on_the_results": {"notes": ["The highest energy at which Ba 5p holds most of the states is −9.73 eV, and the next band begins 2.30 eV above that.", "The rest of the states lies in shells that aren't named, such as most elements' outer s, or in no orbital, as between the atoms. At the conduction-band bottom it is so large that the named shells are a poor description. Most metals' empty p shells aren't projected on, so their neighbours' counts and shares take in part of that weight."]}, "run_times": {"this_property": ["Our DFT code, r²SCAN single point with density of states, 2 runs (60 atoms, 48 k-points, 243-point k-mesh for the density of states): 5.0 to 5.1 min each on 16 vCPUs (AMD EPYC).", "Of these, the runs added for the analysis of the shells (methods run: r²SCAN) used 81 vCPU-minutes.", "Of these, the runs added for the analysis of the band edges (methods run: r²SCAN) used 81 vCPU-minutes.", "A calculation may also rest on runs that weren't added for it."]}}